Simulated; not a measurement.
{"series": "Core levels after adsorption of the hydrides of C, N, O and F on bare β-Si₃N₄(10-10)", "what_changes": "the element", "about": "These values are gathered from the members' own records, and the series may have further members that aren't given here. A pair of members is compared in the methods that have both. The methods disagree on it if two put it in opposite orders, each by more than any stated margin, and it's otherwise too close to tell if one is within that margin. Signs are counted likewise. A percentage is null where the mean size is within the margin. Agreement between methods doesn't show that they're right.", "quantities": [{"quantity": "shift of the named atom's line from the free molecule's, in eV", "methods_and_checks": ["Plane-wave PAW DFT in VASP 6.6.1, as the difference of total energies with and without a core hole, corrected on a surface for the hole's periodic images. Each functional takes the same structure, which r²SCAN+rVV10 in our DFT code relaxed, mostly from a learned potential's proposal. Each element's binding energies are tied to one measured line, so the functionals' agreement on their size shows little, and it's their changes between members that test them. The runs have a frozen core, and on our test molecules r²SCAN's 2p shifts of Al, Si, P and S were on average 6 to 7% larger than all-electron PySCF's, by up to 0.6 eV, and some metals' were off by as large a share or more. A small shift whose initial- and final-state parts nearly cancel can be off by a larger one. A member with unlike atoms of an element gives the sort that its note names. Unless the quantity names an element, that atom can be of another element from one member to the next, as the one that binds comes first. Outside metals each face has its own zero, its vacuum level, so a change of binding energy between faces includes that of their potentials, and spectra wouldn't show it as it stands. Members can differ in their site and coverage, and their own records have the known errors."], "members": [{"member": "NH3", "note": "1s of N in NH3, bonded to 3 H, and to Si of the surface; counted from free NH3's N bonded to 3 H; its sort is unchecked against measurements", "r²SCAN": 3.52, "HSE06": 3.56, "PBEsol": 3.38}, {"member": "H2O", "note": "1s of O in H2O, bonded to 2 H, and to Si of the surface; counted from free H2O's O bonded to 2 H; its own record has a doubt; its sort is unchecked against measurements. Its energy was slow to settle, probably as electrons drifted into a level that the hole pulls down, so every functional's value may include some or all of that transfer. Its values, but for PBEsol's, are from a second start, which stops sooner, with less transfer of electrons, and where a transfer is real the first may be the better.", "r²SCAN": 3.14, "HSE06": 3.16, "PBEsol": 2.94}, {"member": "HF", "note": "1s of F in HF, bonded to H, and to Si of the surface; counted from free HF's F bonded to H; its own record has a doubt; its sort is unchecked against measurements. Its energy was slow to settle, probably as electrons drifted into a level that the hole pulls down, so every functional's value may include some or all of that transfer.", "r²SCAN": 1.6, "HSE06": 1.61, "PBEsol": 1.38}], "agreement": {"margin": 0.1, "all methods": {"on_each_member's_sign": {"agree": 3, "disagree": 0}, "on_each_pair's_order": {"agree": 3, "disagree": 0}}, "HSE06 against r²SCAN": {"on_each_member's_sign": {"agree": 3, "disagree": 0}, "on_each_pair's_order": {"agree": 3, "disagree": 0}, "mean_difference": 0.0233, "mean_absolute_difference_as_percent_of_the_mean_size": 0.8, "mean_absolute_difference_in_changes_between_members_as_percent_of_their_mean_size": 1.6}, "PBEsol against r²SCAN": {"on_each_member's_sign": {"agree": 3, "disagree": 0}, "on_each_pair's_order": {"agree": 3, "disagree": 0}, "mean_difference": -0.187, "mean_absolute_difference_as_percent_of_the_mean_size": 6.8, "mean_absolute_difference_in_changes_between_members_as_percent_of_their_mean_size": 4.2}}}, {"quantity": "shift from the substrate's own line, of a surface atom that the species has changed, in eV", "methods_and_checks": ["Plane-wave PAW DFT in VASP 6.6.1, as the difference of total energies with and without a core hole, corrected on a surface for the hole's periodic images. Each functional takes the same structure, which r²SCAN+rVV10 in our DFT code relaxed, mostly from a learned potential's proposal. Each element's binding energies are tied to one measured line, so the functionals' agreement on their size shows little, and it's their changes between members that test them. The runs have a frozen core, and on our test molecules r²SCAN's 2p shifts of Al, Si, P and S were on average 6 to 7% larger than all-electron PySCF's, by up to 0.6 eV, and some metals' were off by as large a share or more. A small shift whose initial- and final-state parts nearly cancel can be off by a larger one. A member with unlike atoms of an element gives the sort that its note names. Unless the quantity names an element, that atom can be of another element from one member to the next, as the one that binds comes first. Outside metals each face has its own zero, its vacuum level, so a change of binding energy between faces includes that of their potentials, and spectra wouldn't show it as it stands. Members can differ in their site and coverage, and their own records have the known errors."], "members": [{"member": "NH3", "note": "2p3/2 of surface Si bonded to 3 N, and to N of the species; its sort is unchecked against measurements", "r²SCAN": 0.92, "HSE06": 0.94, "PBEsol": 0.9}, {"member": "H2O", "note": "2p3/2 of surface Si bonded to 3 N, and to O of the species; its sort is unchecked against measurements", "r²SCAN": 1.18, "HSE06": 1.22, "PBEsol": 1.15}, {"member": "HF", "note": "2p3/2 of surface Si bonded to 3 N, and to F of the species; its sort is unchecked against measurements", "r²SCAN": 1.25, "HSE06": 1.33, "PBEsol": 1.2}], "agreement": {"margin": 0.1, "all methods": {"on_each_member's_sign": {"agree": 3, "disagree": 0}, "on_each_pair's_order": {"agree": 2, "disagree": 0, "too_close_to_tell": 1}}, "HSE06 against r²SCAN": {"on_each_member's_sign": {"agree": 3, "disagree": 0}, "on_each_pair's_order": {"agree": 2, "disagree": 0, "too_close_to_tell": 1}, "mean_difference": 0.0467, "mean_absolute_difference_as_percent_of_the_mean_size": 4.2, "mean_absolute_difference_in_changes_between_members_as_percent_of_their_mean_size": 18.2}, "PBEsol against r²SCAN": {"on_each_member's_sign": {"agree": 3, "disagree": 0}, "on_each_pair's_order": {"agree": 2, "disagree": 0, "too_close_to_tell": 1}, "mean_difference": -0.0333, "mean_absolute_difference_as_percent_of_the_mean_size": 3.0, "mean_absolute_difference_in_changes_between_members_as_percent_of_their_mean_size": 9.1}}}]}